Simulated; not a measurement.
{"formula": "Cd2Ga3CrO8", "space_group": "R-3m", "property": "Bader charges", "method": {"name": "r²SCAN+U (U = 1 eV on Cr), with Bader's analysis of the density", "program": "our DFT code", "known_error": "In our tests on over 100 crystals, our DFT code's and VASP's mean charges of an element differed by 0.01 e in the median, and by about 0.3 e at most, in perchlorates, where our DFT code's match a calculation with all the electrons."}, "notes": ["A Bader charge is not an oxidation state: in a salt it's usually smaller, and in an alloy it also counts how the atoms share the space.", "Our own script averages the atoms' charges, and gives any maximum of the density on a bond between two like atoms of a non-metal or metalloid to those atoms.", "The remaining notes are on the crystal's structure and ground state.", "In our tests on oxides, the gap in r²SCAN with a U missed measured ones by 0.5 eV on average, and was about as often too wide as too narrow.", "r²SCAN+U can choose the wrong magnetic order, or give one to a crystal that really has none."], "values": {"mean_charges_e": {"Cd": 1.27, "Ga": 1.98, "Cr": 1.86, "O": -1.29}, "mean_basin_volumes_Å3": {"Cd": 16.2, "Ga": 7.3, "Cr": 8.1, "O": 12.2}}, "structure": {"cell": {"a": 6.079, "c": 14.996}, "sites": [["Cd", "6c", 0, 0, 0.3744], ["Ga", "9d", 0.5, 0, 0.5], ["Cr", "3a", 0, 0, 0], ["O", "6c", 0, 0, 0.232], ["O", "18h", 0.1425, 0.8575, 0.0899]], "relaxed_in": "r²SCAN+U (U = 1 eV on Cr)", "starting_structure": "a calculated one, made by putting other elements into a structure from the Materials Project or the Crystallography Open Database and relaxing it with the learned potential PET-OMat"}, "ground_state": {"method": "r²SCAN+U", "program": "our DFT code", "energy_above_hull_meV_per_atom": 0, "magnetic_order": "antiferromagnetic"}, "run_times": {"this_property": ["Our DFT code, r²SCAN+U single point with Bader charges (28 atoms, 108 k-points, spin-polarised): 34 s on 16 vCPUs (Intel Xeon)."]}}